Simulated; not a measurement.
{"formula": "SrIn2Bi2", "space_group": "Cmcm", "property": "relaxed structure and formation energy", "method": {"name": "r²SCAN+rVV10", "program": "our DFT code"}, "notes": ["The hull is built from a list of measured and predicted phases of these elements, in the same method. Most of those were relaxed by a learned potential and then loosely by DFT, which in a few left the potential's cell as it was.", "Without spin–orbit coupling, which lowers free atoms of Tl, Pb, Bi and Po, the cohesive energy is too high.", "The states at the Fermi level are averaged over about 0.1 eV.", "A label such as In1 counts that element's sites, in the structure's order.", "The formation energy is relative to fcc Sr (ferromagnetic in r²SCAN+rVV10, unlike the real metal; the moments lower that metal by about 8 meV per Sr atom), fcc In and rhombohedral Bi."], "values": {"formation_energy_eV_per_atom": -0.386, "energy_above_hull_meV_per_atom": 89, "cohesive_energy_eV_per_atom": 2.85, "band_gap_eV": 0.0, "states_at_fermi_level_per_eV_per_atom": 0.44, "unenhanced_sommerfeld_coefficient_mJ_per_K2_per_mol_of_atoms": 1.04, "density_g_per_cm3": 7.9, "volume_Å3_per_atom": 30.92, "magnetic_order": "none", "formation_energy_with_spin_orbit_eV_per_atom": -0.399, "band_gap_with_spin_orbit_eV": 0.0, "states_at_fermi_level_with_spin_orbit_per_eV_per_atom": 0.5, "dimensions_of_bonding": 3, "is_polar": false, "nearest_neighbours_Å": {"In–Bi": 3.21, "Bi–Bi": 3.28, "In–In": 3.28, "Sr–Bi": 3.43}, "neighbours": {"Sr": "8 Bi (4 at 3.43, 2 at 3.53 and 2 at 3.57 Å) and 4 In (2 at 3.98 and 2 at 4.06 Å)", "In1": "2 Bi at 3.21 Å, 8 In (4 at 3.28, 2 at 3.37 and 2 at 3.43 Å) and 2 Sr at 3.98 Å", "In2": "8 In (6 at 3.28 and 2 at 3.37 Å), 2 Bi at 3.29 Å and 2 Sr at 4.06 Å", "Bi1": "4 In (2 at 3.21 and 2 at 3.29 Å) and 4 Sr at 3.43 Å", "Bi2": "4 Bi at 3.28 Å and 4 Sr (2 at 3.53 and 2 at 3.57 Å)"}, "lowest_mixture_of_other_formulas": [{"formula": "Sr5In2Bi6", "space_group": "Pbam", "share_of_atoms": 0.52, "formation_energy_eV_per_atom": -0.859, "structure_is_from": "the Materials Project"}, {"formula": "InBi", "space_group": "F-43m", "share_of_atoms": 0.32, "formation_energy_eV_per_atom": -0.04, "structure_is_from": "the Materials Project"}, {"formula": "In", "share_of_atoms": 0.16}], "energy_above_that_mixture_meV_per_atom": 74}, "structure": {"cell": {"a": 4.655, "b": 28.782, "c": 4.616}, "sites": [["Sr", "4c", 0, 0.1564, 0.25], ["In", "4c", 0, 0.5442, 0.25], ["In", "4c", 0, 0.9595, 0.25], ["Bi", "4c", 0, 0.3785, 0.25], ["Bi", "4c", 0, 0.7488, 0.25]], "relaxed_in": "r²SCAN+rVV10", "before_relaxation": {"source": "a calculated one from the Alexandria database", "space_group": "Cmcm", "cell": {"a": 4.801, "b": 27.774, "c": 4.719}, "sites": [["Sr", "4c", 0, 0.1527, 0.25], ["In", "4c", 0, 0.5459, 0.25], ["In", "4c", 0, 0.9557, 0.25], ["Bi", "4c", 0, 0.368, 0.25], ["Bi", "4c", 0, 0.7492, 0.25]]}}, "notes_on_the_results": {"notes": ["DFT reaches this structure both by itself and after a learned potential has taken the relaxation's first steps. No distortion of lower symmetry was looked for, except any that an order of spins or orbitals brings, so the crystal may be unstable against one.", "The values with spin–orbit coupling rest on a further run, with no atom moved. All the others leave it out. In our tests on six compounds, our DFT code and VASP differed by 0.01 eV per atom on average in the coupling's effect on the formation energy. The coupling's change in the states at the Fermi level is only rough, above all near a band's edge, since its tetrahedra aren't corrected for the bands' curvature.", "The crystal lies 89 meV per atom above another structure of this formula, one built by analogy with a form of SrIn₂As₂, in space group P6_3/mmc. That structure has a formation energy of −0.474 eV per atom and 35.6 Å³ per atom, and is listed with 10 atoms in its primitive cell. On its own mesh of k-points, that structure's gap is zero in r²SCAN+rVV10.", "The InBi in the mixture lies 13 meV per atom below a measured form, which is in space group P4/nmm (COD 9008957).", "No lower state came from starting with parallel or opposed spins."], "on_the_method": {"known_error": "On compounds with a large volume per atom in our tests, it missed measured formation enthalpies by 0.06 eV per atom and volumes by 1.7% on average. Its competing phases and elements may have used any of our builds. Put on one zero, their energies agreed within 0.13 meV per atom in nine of ten, but about one magnetic run in fifty ended in another state."}}, "run_times": {"relaxation_and_ground_state": ["The learned potential PET-MAD, first guess at the structure, which DFT may not use (10 atoms): 17 s on 4 vCPUs (AMD EPYC).", "Our DFT code, r²SCAN+rVV10 single point, 6 runs (10 atoms): from 11 s (112 k-points, light settings) to 19 s (196 k-points, light settings) on 4 vCPUs, summing to 92 s.", "Our DFT code, r²SCAN+rVV10 single point, 8 runs: from 7 s (10 atoms, 112 k-points, spin-polarised, light settings) to 36 s (20 atoms, 98 k-points, spin-polarised, light settings) on 16 vCPUs (AMD EPYC), summing to 2.0 min.", "Our DFT code, r²SCAN+rVV10 relaxation, 4 runs (10 atoms): from 11 s (60 k-points, 7 steps) to 28 s (140 k-points, 9 steps) on 16 vCPUs, summing to 77 s.", "Our DFT code, r²SCAN+rVV10 single point with band energies (10 atoms, 144 k-points, bands at 150 k-points): 15 s on 16 vCPUs (AMD EPYC).", "Our DFT code, r²SCAN+rVV10 single point with density of states (10 atoms, 77 k-points, 616-point k-mesh for the density of states): 13 s on 16 vCPUs (AMD EPYC).", "Our DFT code, r²SCAN+rVV10+SOC single point with density of states (10 atoms, 77 k-points, 616-point k-mesh for the density of states): 41 s on 16 vCPUs (AMD EPYC).", "Together these used 78 vCPU-minutes."]}}